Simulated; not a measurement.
{"material": "Ge/Al₀.₁₈₇₅Ga₀.₈₁₂₅As₀.₅₆₂₅P₀.₄₃₇₅ on GaAs(110)", "family": "junctions between semiconductors of different families", "design": {"substrate": "GaAs", "face": "110", "first": "Ge", "second": "Al0.1875Ga0.8125As0.5625P0.4375"}, "junction": "Ge/Al₀.₁₈₇₅Ga₀.₈₁₂₅As₀.₅₆₂₅P₀.₄₃₇₅ on GaAs(110)", "substrate": "GaAs", "face": "110", "method": "VASP. Each layer is strained to the substrate's lattice and relaxed in r²SCAN+rVV10. Its band edges are HSE06's, plus the shift that spin–orbit coupling gives the valence edge in r²SCAN. A superlattice of the two, relaxed in r²SCAN, lines them up. An alloy's conduction edge is the centre of its lowest unfolded valley. Its valence edge comes from the centre of its cell's three top levels, split again by the standard three-band formula, with its parents' calculated splitting under this strain and the cell's own strength of spin–orbit coupling.", "check_against_measurements": {"summary": "Against 14 measured junctions between families, the barrier for holes missed by 0.38 eV on average and by up to 0.75. Ten have germanium or its tin alloy as one side, six of them from one laboratory, and all ten steps came out too large in size. Only two join a III–V to a II–VI, and both came out about 0.2 eV too small. The other two, with silicon and copper chloride, came out 0.6 eV too small, and silicon-rich layers were left out of these rules after that was seen. Ten were measured on (001), where the offset depends on the interface's make-up, and all were calculated on (110). Barriers for electrons missed by 0.34 on average, their changes were no better than predicting none, and the gaps weren't scored.", "properties": {"barrier for holes": {"bar": "missed, with values 0.38 eV off on average against a bar of 0.34, though its error in a change is 0.17 where predicting no change has 0.49", "least_change_taken_as_resolved": "0.65 eV"}}, "failed": {"barrier for electrons": "an error in a change of 0.34 eV, against a bar of 0.17 and 0.33 for predicting no change"}}, "limits": "The atoms are at rest and the interfaces abrupt. Each layer is taken as coherent and uniform, whether or not it could be grown so. This method's gaps are mostly too small, by up to about 0.3 eV in cubic III–V compounds, 0.5 in cubic II–VI ones and 0.9 in ZnO, so it can close a narrow gap that is really open. Real interfaces between families mix and dope each other, which is left out. Against the centre of the top levels in cells of 256 atoms, in r²SCAN without spin–orbit coupling, an alloy's valence edge was mostly within 0.04 eV, but up to 0.12 too low in alloys of very unlike anions, whose highest, partly localised level lay up to 0.18 above it. The small cell also mixes the valleys, so the conduction edge can lie 0.3 eV above the cell's lowest level, and is then uncertain by about 0.1.", "definition": "A barrier is the step in energy that a carrier meets in passing from the first layer into the second, as the mean of the superlattice's two interfaces. For electrons it is the second layer's conduction edge less the first's, and for holes the first layer's valence edge less the second's.", "barriers_eV": {"HSE06": {"electrons": 0.244, "holes": 0.797}, "HSE06 with spin–orbit coupling": {"electrons": 0.244, "holes": 0.853}}, "alignment_as_calculated": "of type I, with both carriers in the first layer, though its smaller barrier is near enough to zero for the method's error to change the type", "first_layer": {"material": "Ge", "cell": "four atoms", "unstrained_a_by_Vegards_law_A": 5.65, "mean_strain_in_plane_percent": 0.02, "strain_along_growth_axis_percent": 0.04, "mean_tensile_stress_in_plane_GPa": -0.0, "mean_bond_lengths_A": {"Ge–Ge": 2.447}, "band_gap_eV": {"HSE06": 0.806, "HSE06 with spin–orbit coupling": 0.711}, "HSE06_valleys_above_conduction_edge_eV": {"L": [0.0, 0.0, -0.0, -0.0], "Γ": [0.08], "Δ": [0.24, 0.24, 0.24], "X": [0.44, 0.44, 0.44]}, "r2SCAN_splitting_of_top_two_valence_bands_eV": 0.002, "structure_before_relaxing": {"cell_A": [[3.996, 0.0, 0.0], [0.0, 5.651, 0.0], [0.0, 0.0, 3.995]], "symbols": ["Ge", "Ge", "Ge", "Ge"], "positions_A": [[0.0, 0.0, 0.999], [0.0, 1.413, 2.996], [1.998, 2.826, 2.996], [1.998, 4.238, 0.999]]}, "structure_after_relaxing": {"cell_A": [[3.996, 0.0, 0.0], [0.0, 5.651, 0.0], [0.0, 0.0, 3.997]], "symbols": ["Ge", "Ge", "Ge", "Ge"], "positions_A": [[0.0, 0.0, 0.999], [-0.0, 1.413, 2.998], [1.998, 2.826, 2.998], [1.998, 4.238, 0.999]]}}, "second_layer": {"material": "Al0.1875Ga0.8125As0.5625P0.4375", "cell": "one special quasirandom structure of 32 atoms", "unstrained_a_by_Vegards_law_A": 5.56, "mean_strain_in_plane_percent": 1.64, "strain_along_growth_axis_percent": -0.83, "mean_tensile_stress_in_plane_GPa": 2.8, "mean_bond_lengths_A": {"Al–As": 2.455, "Al–P": 2.387, "Ga–As": 2.458, "Ga–P": 2.39}, "band_gap_eV": {"HSE06": 1.847, "HSE06 with spin–orbit coupling": 1.808}, "HSE06_valleys_above_conduction_edge_eV": {"Γ": [0.0], "L": [0.04, 0.04, 0.25, 0.28], "X": [0.16, 0.16, 0.13], "Δ": [0.15, 0.16, 0.18]}, "splitting_of_top_two_valence_bands_from_its_parents_under_this_strain_eV": 0.141, "small_cells_own_highest_level_above_the_valence_edge_eV": 0.028, "structure_before_relaxing": {"cell_A": [[7.992, 0.0, 0.0], [0.0, 11.302, 0.0], [0.0, 0.0, 7.787]], "symbols": ["Al", "P", "Ga", "As", "Ga", "As", "Ga", "P", "Al", "P", "Al", "As", "Ga", "P", "Ga", "As", "Ga", "As", "Ga", "P", "Ga", "As", "Ga", "P", "Ga", "As", "Ga", "As", "Ga", "As", "Ga", "P"], "positions_A": [[0.0, 0.0, 0.973], [0.0, 1.413, 2.92], [1.998, 2.826, 2.92], [1.998, 4.238, 0.973], [0.0, 0.0, 4.867], [0.0, 1.413, 6.813], [1.998, 2.826, 6.813], [1.998, 4.238, 4.867], [0.0, 5.651, 0.973], [0.0, 7.064, 2.92], [1.998, 8.476, 2.92], [1.998, 9.889, 0.973], [0.0, 5.651, 4.867], [0.0, 7.064, 6.813], [1.998, 8.476, 6.813], [1.998, 9.889, 4.867], [3.996, 0.0, 0.973], [3.996, 1.413, 2.92], [5.994, 2.826, 2.92], [5.994, 4.238, 0.973], [3.996, 0.0, 4.867], [3.996, 1.413, 6.813], [5.994, 2.826, 6.813], [5.994, 4.238, 4.867], [3.996, 5.651, 0.973], [3.996, 7.064, 2.92], [5.994, 8.476, 2.92], [5.994, 9.889, 0.973], [3.996, 5.651, 4.867], [3.996, 7.064, 6.813], [5.994, 8.476, 6.813], [5.994, 9.889, 4.867]]}, "structure_after_relaxing": {"cell_A": [[7.992, 0.0, 0.0], [0.0, 11.302, 0.0], [0.0, 0.0, 7.797]], "symbols": ["Al", "P", "Ga", "As", "Ga", "As", "Ga", "P", "Al", "P", "Al", "As", "Ga", "P", "Ga", "As", "Ga", "As", "Ga", "P", "Ga", "As", "Ga", "P", "Ga", "As", "Ga", "As", "Ga", "As", "Ga", "P"], "positions_A": [[-0.002, 0.052, 1.019], [-0.015, 1.449, 2.939], [1.949, 2.82, 2.975], [1.978, 4.261, 0.981], [-0.05, 0.009, 4.832], [-0.016, 1.448, 6.811], [1.992, 2.854, 6.77], [1.979, 4.258, 4.865], [-0.052, 5.686, 0.974], [-0.016, 7.044, 2.938], [1.949, 8.406, 2.928], [1.971, 9.886, 0.986], [-0.004, 5.64, 4.875], [-0.016, 7.047, 6.809], [1.944, 8.423, 6.818], [1.979, 9.89, 4.863], [3.997, -0.011, 0.975], [4.009, 1.443, 2.94], [6.041, 2.864, 2.929], [6.018, 4.257, 0.982], [4.052, -0.055, 4.873], [4.013, 1.443, 6.807], [6.001, 2.902, 6.819], [6.012, 4.258, 4.867], [4.052, 5.604, 0.981], [4.009, 7.051, 2.94], [6.038, 8.453, 2.975], [6.018, 9.886, 0.981], [3.998, 5.561, 4.866], [4.009, 7.05, 6.807], [6.046, 8.465, 6.77], [6.019, 9.885, 4.865]]}}, "superlattice_before_relaxing": {"cell_A": [[7.992, 0.0, 0.0], [0.0, 11.302, 0.0], [0.0, 0.0, 31.582]], "symbols": ["Ge", "Ge", "Ge", "Ge", "Ge", "Ge", "Ge", "Ge", "Ge", "Ge", "Ge", "Ge", "Ge", "Ge", "Ge", "Ge", "Ge", "Ge", "Ge", "Ge", "Ge", "Ge", "Ge", "Ge", "Ge", "Ge", "Ge", "Ge", "Ge", "Ge", "Ge", "Ge", "Ge", "Ge", "Ge", "Ge", "Ge", "Ge", "Ge", "Ge", "Ge", "Ge", "Ge", "Ge", "Ge", "Ge", "Ge", "Ge", "Ge", "Ge", "Ge", "Ge", "Ge", "Ge", "Ge", "Ge", "Ge", "Ge", "Ge", "Ge", "Ge", "Ge", "Ge", "Ge", "Al", "P", "Ga", "As", "Ga", "As", "Ga", "P", "Al", "P", "Al", "As", "Ga", "P", "Ga", "As", "Ga", "As", "Ga", "P", "Ga", "As", "Ga", "P", "Ga", "As", "Ga", "As", "Ga", "As", "Ga", "P", "Al", "P", "Ga", "As", "Ga", "As", "Ga", "P", "Al", "P", "Al", "As", "Ga", "P", "Ga", "As", "Ga", "As", "Ga", "P", "Ga", "As", "Ga", "P", "Ga", "As", "Ga", "As", "Ga", "As", "Ga", "P"], "positions_A": [[0.0, 0.0, 0.999], [0.0, 1.413, 2.998], [1.998, 2.826, 2.998], [1.998, 4.238, 0.999], [0.0, 0.0, 4.996], [0.0, 1.413, 6.994], [1.998, 2.826, 6.994], [1.998, 4.238, 4.996], [0.0, 0.0, 8.993], [0.0, 1.413, 10.991], [1.998, 2.826, 10.991], [1.998, 4.238, 8.993], [0.0, 0.0, 12.99], [0.0, 1.413, 14.988], [1.998, 2.826, 14.988], [1.998, 4.238, 12.99], [0.0, 5.651, 0.999], [0.0, 7.064, 2.998], [1.998, 8.477, 2.998], [1.998, 9.889, 0.999], [0.0, 5.651, 4.996], [0.0, 7.064, 6.994], [1.998, 8.477, 6.994], [1.998, 9.889, 4.996], [0.0, 5.651, 8.993], [0.0, 7.064, 10.991], [1.998, 8.477, 10.991], [1.998, 9.889, 8.993], [0.0, 5.651, 12.99], [0.0, 7.064, 14.988], [1.998, 8.477, 14.988], [1.998, 9.889, 12.99], [3.996, 0.0, 0.999], [3.996, 1.413, 2.998], [5.994, 2.826, 2.998], [5.994, 4.238, 0.999], [3.996, 0.0, 4.996], [3.996, 1.413, 6.994], [5.994, 2.826, 6.994], [5.994, 4.238, 4.996], [3.996, 0.0, 8.993], [3.996, 1.413, 10.991], [5.994, 2.826, 10.991], [5.994, 4.238, 8.993], [3.996, 0.0, 12.99], [3.996, 1.413, 14.988], [5.994, 2.826, 14.988], [5.994, 4.238, 12.99], [3.996, 5.651, 0.999], [3.996, 7.064, 2.998], [5.994, 8.477, 2.998], [5.994, 9.889, 0.999], [3.996, 5.651, 4.996], [3.996, 7.064, 6.994], [5.994, 8.477, 6.994], [5.994, 9.889, 4.996], [3.996, 5.651, 8.993], [3.996, 7.064, 10.991], [5.994, 8.477, 10.991], [5.994, 9.889, 8.993], [3.996, 5.651, 12.99], [3.996, 7.064, 14.988], [5.994, 8.477, 14.988], [5.994, 9.889, 12.99], [7.989, 0.052, 17.007], [7.976, 1.449, 18.926], [1.949, 2.82, 18.962], [1.978, 4.261, 16.968], [7.941, 0.009, 20.82], [7.976, 1.448, 22.799], [1.992, 2.854, 22.757], [1.979, 4.258, 20.853], [7.94, 5.686, 16.961], [7.975, 7.044, 18.926], [1.949, 8.406, 18.915], [1.971, 9.886, 16.974], [7.988, 5.64, 20.863], [7.976, 7.047, 22.796], [1.944, 8.423, 22.806], [1.979, 9.89, 20.85], [3.997, 11.291, 16.963], [4.009, 1.443, 18.928], [6.041, 2.864, 18.916], [6.018, 4.257, 16.969], [4.052, 11.247, 20.86], [4.013, 1.443, 22.794], [6.001, 2.902, 22.806], [6.012, 4.258, 20.854], [4.052, 5.604, 16.969], [4.009, 7.051, 18.927], [6.038, 8.453, 18.962], [6.018, 9.886, 16.968], [3.998, 5.561, 20.854], [4.009, 7.05, 22.794], [6.046, 8.465, 22.757], [6.019, 9.885, 20.853], [7.989, 0.052, 24.804], [7.976, 1.449, 26.724], [1.949, 2.82, 26.759], [1.978, 4.261, 24.766], [7.941, 0.009, 28.617], [7.976, 1.448, 30.596], [1.992, 2.854, 30.555], [1.979, 4.258, 28.65], [7.94, 5.686, 24.759], [7.975, 7.044, 26.723], [1.949, 8.406, 26.713], [1.971, 9.886, 24.771], [7.988, 5.64, 28.66], [7.976, 7.047, 30.593], [1.944, 8.423, 30.603], [1.979, 9.89, 28.647], [3.997, 11.291, 24.76], [4.009, 1.443, 26.725], [6.041, 2.864, 26.714], [6.018, 4.257, 24.766], [4.052, 11.247, 28.657], [4.013, 1.443, 30.591], [6.001, 2.902, 30.604], [6.012, 4.258, 28.652], [4.052, 5.604, 24.766], [4.009, 7.051, 26.725], [6.038, 8.453, 26.76], [6.018, 9.886, 24.765], [3.998, 5.561, 28.651], [4.009, 7.05, 30.591], [6.046, 8.465, 30.555], [6.019, 9.885, 28.65]]}, "superlattice_after_relaxing": {"cell_A": [[7.992, 0.0, 0.0], [0.0, 11.302, 0.0], [0.0, 0.0, 31.582]], "symbols": ["Ge", "Ge", "Ge", "Ge", "Ge", "Ge", "Ge", "Ge", "Ge", "Ge", "Ge", "Ge", "Ge", "Ge", "Ge", "Ge", "Ge", "Ge", "Ge", "Ge", "Ge", "Ge", "Ge", "Ge", "Ge", "Ge", "Ge", "Ge", "Ge", "Ge", "Ge", "Ge", "Ge", "Ge", "Ge", "Ge", "Ge", "Ge", "Ge", "Ge", "Ge", "Ge", "Ge", "Ge", "Ge", "Ge", "Ge", "Ge", "Ge", "Ge", "Ge", "Ge", "Ge", "Ge", "Ge", "Ge", "Ge", "Ge", "Ge", "Ge", "Ge", "Ge", "Ge", "Ge", "Al", "P", "Ga", "As", "Ga", "As", "Ga", "P", "Al", "P", "Al", "As", "Ga", "P", "Ga", "As", "Ga", "As", "Ga", "P", "Ga", "As", "Ga", "P", "Ga", "As", "Ga", "As", "Ga", "As", "Ga", "P", "Al", "P", "Ga", "As", "Ga", "As", "Ga", "P", "Al", "P", "Al", "As", "Ga", "P", "Ga", "As", "Ga", "As", "Ga", "P", "Ga", "As", "Ga", "P", "Ga", "As", "Ga", "As", "Ga", "As", "Ga", "P"], "positions_A": [[-0.001, 0.028, 1.032], [0.001, 1.505, 2.987], [1.994, 2.924, 2.986], [1.996, 4.28, 0.95], [-0.001, 0.088, 4.988], [-0.002, 1.5, 6.987], [1.996, 2.912, 6.995], [1.998, 4.319, 4.993], [-0.001, 0.087, 8.985], [0.001, 1.496, 10.985], [1.997, 2.913, 10.997], [1.996, 4.324, 8.995], [-0.002, 0.102, 12.992], [-0.004, 1.452, 15.029], [1.991, 2.857, 14.948], [2.0, 4.338, 12.993], [-0.002, 5.711, 0.982], [0.001, 7.162, 2.969], [1.997, 8.576, 3.014], [1.99, 9.903, 0.97], [-0.001, 5.732, 4.967], [-0.002, 7.145, 6.973], [1.997, 8.56, 7.0], [1.997, 9.978, 5.009], [-0.001, 5.739, 8.98], [-0.0, 7.151, 10.98], [1.997, 8.569, 10.998], [1.996, 9.975, 8.996], [-0.001, 5.751, 12.984], [-0.008, 7.079, 15.033], [1.991, 8.49, 14.944], [2.0, 9.986, 12.999], [3.996, 0.017, 1.021], [3.993, 1.502, 2.976], [5.996, 2.919, 2.989], [5.996, 4.284, 0.96], [3.995, 0.091, 4.983], [3.996, 1.5, 6.984], [5.994, 2.913, 7.001], [5.992, 4.318, 4.996], [3.995, 0.085, 8.98], [3.994, 1.499, 10.976], [5.994, 2.91, 11.011], [5.994, 4.323, 9.005], [3.999, 0.104, 12.98], [4.001, 1.456, 15.015], [6.001, 2.884, 14.993], [5.992, 4.34, 13.01], [3.997, 5.687, 1.045], [3.994, 7.161, 2.998], [5.993, 8.573, 2.999], [6.001, 9.906, 0.955], [3.995, 5.734, 4.987], [3.996, 7.147, 6.984], [5.993, 8.562, 6.993], [5.993, 9.977, 4.998], [3.995, 5.737, 8.982], [3.995, 7.155, 10.972], [5.994, 8.566, 10.995], [5.994, 9.974, 8.993], [3.996, 5.754, 12.968], [4.006, 7.084, 15.009], [6.001, 8.506, 14.942], [5.993, 9.989, 12.992], [7.993, 0.004, 17.011], [7.975, 1.365, 18.954], [1.953, 2.725, 18.98], [1.99, 4.198, 17.005], [7.941, -0.076, 20.839], [7.977, 1.368, 22.811], [1.994, 2.773, 22.762], [1.978, 4.179, 20.859], [7.935, 5.6, 17.01], [7.974, 6.956, 18.966], [1.951, 8.308, 18.911], [1.986, 9.84, 16.994], [7.988, 5.559, 20.893], [7.977, 6.97, 22.816], [1.944, 8.345, 22.801], [1.979, 9.807, 20.839], [3.995, 11.27, 16.941], [4.01, 1.357, 18.952], [6.036, 2.774, 18.93], [6.005, 4.18, 16.99], [4.052, 11.163, 20.874], [4.012, 1.36, 22.807], [6.0, 2.819, 22.804], [6.012, 4.181, 20.858], [4.055, 5.568, 16.924], [4.009, 6.959, 18.931], [6.035, 8.362, 18.97], [6.006, 9.847, 17.005], [3.998, 5.482, 20.863], [4.008, 6.971, 22.804], [6.046, 8.384, 22.762], [6.019, 9.802, 20.856], [7.991, -0.031, 24.811], [7.977, 1.369, 26.727], [1.949, 2.738, 26.75], [1.98, 4.183, 24.763], [7.944, -0.089, 28.612], [7.982, 1.386, 30.57], [1.996, 2.82, 30.579], [1.977, 4.17, 28.635], [7.941, 5.604, 24.767], [7.976, 6.963, 26.726], [1.949, 8.321, 26.704], [1.972, 9.806, 24.766], [7.99, 5.552, 28.659], [7.986, 7.0, 30.57], [1.942, 8.395, 30.635], [1.976, 9.801, 28.632], [3.997, 11.21, 24.772], [4.011, 1.363, 26.736], [6.043, 2.784, 26.693], [6.018, 4.18, 24.754], [4.049, 11.144, 28.655], [4.006, 1.378, 30.565], [5.997, 2.839, 30.581], [6.017, 4.17, 28.619], [4.052, 5.526, 24.776], [4.009, 6.971, 26.739], [6.041, 8.37, 26.751], [6.018, 9.807, 24.763], [4.0, 5.465, 28.659], [4.003, 7.012, 30.572], [6.052, 8.432, 30.588], [6.022, 9.794, 28.637]]}, "run_times": ["r²SCAN+rVV10 relaxation of a strained layer in VASP, 2 runs (4 to 32 atoms): 121 to 1,219 s each on 16 vCPUs (AMD EPYC, Intel Xeon).", "r²SCAN and HSE06 levels of a strained layer in VASP, 2 runs (4 to 32 atoms): 413 to 1,878 s each on 16 vCPUs (AMD EPYC).", "r²SCAN levels of a strained layer, without and with spin–orbit coupling, in VASP, 2 runs (4 to 32 atoms): 45 to 580 s each on 16 vCPUs (AMD EPYC).", "r²SCAN relaxation of the superlattice in VASP (128 atoms): 1,664 s on 60 vCPUs (AMD EPYC)."]}